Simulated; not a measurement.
{"formula": "Gd3YC2Te2", "space_group": "P3m1", "property": "magnetic ground state among collinear orders", "method": {"name": "r²SCAN", "program": "dft", "known_error": "On compounds whose moments are Gd's in our tests, it told rightly whether a magnet has a net moment or is an antiferromagnet in 74 of 88, and gave a net moment to 14 of the 68 antiferromagnets. Its competing phases and elements may have used any of our builds. Put on one zero, their energies agreed within 0.13 meV per atom in nine of ten, but about one magnetic run in fifty ended in another state."}, "notes": ["The moments are spins alone, and a site's is that within a sphere whose radius is about 0.4 of its atom's shortest bond.", "A label such as Gd1 counts that element's sites, in the structure's order.", "The values with spin–orbit coupling rest on a further run, with no atom moved and the spins started along c. All the others leave it out.", "The polarisation is averaged over about 0.1 eV.", "r²SCAN can choose the wrong magnetic order in a metal."], "caution": "Some of these results are doubtful; see the notes after them.", "structure": {"cell": {"a": 3.879, "c": 14.126}, "sites": [["Gd", "1a", 0, 0, 0], ["Gd", "1a", 0, 0, 0.3135], ["Gd", "1b", "1/3", "2/3", 0.5023], ["Y", "1b", "1/3", "2/3", 0.8127], ["C", "1c", "2/3", "1/3", 0.4082], ["C", "1c", "2/3", "1/3", 0.9061], ["Te", "1a", 0, 0, 0.6594], ["Te", "1b", "1/3", "2/3", 0.1569]], "relaxed_in": "r²SCAN", "starting_structure": "a calculated one from the Open Quantum Materials Database"}, "values": {"magnetic_order": "ferrimagnetic", "kind_of_order_is_decided_in_this_method": false, "net_moment_μB_per_formula_unit": 7.05, "magnetisation_T": 0.45, "site_moments_μB": {"Gd1": -6.98, "Gd2": 6.98, "Gd3": 6.98, "C1": -0.21, "C2": 0.1, "Te1": -0.03}, "spin_polarisation_at_fermi_level_percent": 22, "with_spin_orbit": {"sizes_of_spin_moments_μB": {"Gd": 6.95, "C": {"from": 0.1, "to": 0.22}}, "net_spin_moment_μB_per_formula_unit": 6.99}, "without_it_on_the_same_k_points": {"sizes_of_spin_moments_μB": {"Gd": 6.98, "C": {"from": 0.1, "to": 0.22}}, "net_spin_moment_μB_per_formula_unit": 7.02}, "list_of_orders": [{"order": "spins opposed in none of the Gd2–Gd3 pairs at 3.48 Å, all of the Gd1–Gd2 pairs at 4.43 Å, all at 5.89 Å and none of the Gd1–Gd3 pairs at 7.38 Å", "energy_meV_per_magnetic_atom": -0.3}, {"order": "spins opposed in none of the Gd2–Gd3 pairs at 3.48 Å, none of the Gd1–Gd2 pairs at 4.43 Å, none at 5.89 Å and all of the Gd1–Gd3 pairs at 7.38 Å", "energy_meV_per_magnetic_atom": -0.2}, {"order": "parallel spins", "energy_meV_per_magnetic_atom": 0}, {"order": "the ground state's order (spins opposed in none of the Gd2–Gd3 pairs at 3.48 Å, all of the Gd1–Gd2 pairs at 4.43 Å, all at 5.89 Å and all of the Gd1–Gd3 pairs at 7.38 Å)", "energy_meV_per_magnetic_atom": 0.1}, {"order": "spins opposed in all of the Gd2–Gd3 pairs at 3.48 Å, all of the Gd1–Gd2 pairs at 4.43 Å, all at 5.89 Å and none of the Gd1–Gd3 pairs at 7.38 Å", "energy_meV_per_magnetic_atom": 6.8}]}, "ground_state": {"method": "r²SCAN", "program": "dft", "energy_above_hull_meV_per_atom": 18}, "notes_on_the_results": {"notes": ["By their coarse meshes of k-points, the list's energies can be several meV off.", "The magnetic order is undecided, since the lowest states are too close to rank with confidence. One of them has opposed spins and no net moment, and the values are for another. Spins are parallel out to 3.88 Å, and opposed in all of the Gd1–Gd2 pairs at 4.43 Å and in none of the Gd2–Gd3 pairs at 5.21 Å.", "No state is clearly lower than this one, of those found from 17 collinear starts. The list's distances and energies, per Gd, are from rougher runs with fewer k-points, on the structure relaxed from parallel spins. With the full k-points, and relaxed only where that promised a gain, this state lies 0.5 meV per Gd below parallel spins. Relaxing this order promised next to no gain, so its structure is the one to which the parallel start relaxed. The list leaves out further states, from +6.3 up."]}}